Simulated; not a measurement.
{"formula": "YIn3Se4", "space_group": "R-3m", "property": "relaxed structure and formation energy", "method": {"name": "r²SCAN+rVV10", "program": "dft", "known_error": "On compounds with a large volume per atom in our tests, it missed measured formation enthalpies by 0.06 eV per atom and volumes by 1.7% on average. Its competing phases and elements may have used one too. Put on one zero, their energies agreed within 0.13 meV per atom in nine of ten, but about one magnetic run in fifty ended in another state."}, "notes": ["A learned potential took the relaxation's first steps, and DFT finished it. No distortion of lower symmetry was looked for, except any that an order of spins or orbitals brings, so the crystal may be unstable against one.", "The hull is built from a list of measured and predicted phases of these elements, in the same method. Most of those were relaxed by a learned potential and then loosely by DFT, which in a few left the potential's cell as it was.", "In our tests the cohesive energies of 22 transition metals missed by 0.4 eV per atom on average, and a compound carries its elements' errors in proportion.", "A label such as In1 counts that element's sites, in the structure's order.", "The formation energy is relative to hcp Y (ferromagnetic in r²SCAN+rVV10, unlike the real metal; the moments lower that metal by about 40 meV per Y atom), fcc In and trigonal Se.", "Our list of phases has no other structure of this formula, so none was compared."], "caution": "Some of these results are doubtful; see the notes after them.", "values": {"formation_energy_eV_per_atom": -1.025, "energy_above_hull_meV_per_atom": 69, "cohesive_energy_eV_per_atom": 3.91, "band_gap_eV": 0.15, "gap_is_direct": false, "least_direct_gap_eV": 0.85, "density_g_per_cm3": 5.76, "volume_Å3_per_atom": 26.99, "magnetic_order": "none", "dimensions_of_bonding": 3, "is_polar": false, "nearest_neighbours_Å": {"In–Se": 2.8, "Y–Se": 2.86}, "neighbours": {"Y": "6 Se at 2.86 Å [YSe₆ octahedron]", "In1": "6 Se at 2.80 Å [InSe₆ octahedron, angles 87 to 93°]", "In2": "6 Se (3 at 3.20 and 3 at 3.23 Å) [InSe₆ octahedron, angles 78 to 102°]", "Se1": "6 In (3 at 2.80 and 3 at 3.20 Å)", "Se2": "3 Y at 2.86 Å and 3 In at 3.23 Å"}, "lowest_mixture_of_other_formulas": [{"formula": "InSe", "space_group": "R3m", "share_of_atoms": 0.625, "formation_energy_eV_per_atom": -0.654, "structure_is_from": "the Materials Project"}, {"formula": "Y2Se3", "space_group": "Fddd", "share_of_atoms": 0.312, "formation_energy_eV_per_atom": -2.192, "structure_is_from": "the Materials Project"}, {"formula": "In", "share_of_atoms": 0.062}], "energy_above_that_mixture_meV_per_atom": 69}, "structure": {"cell": {"a": 4.064, "c": 45.291}, "sites": [["Y", "3a", 0, 0, 0], ["In", "3b", 0, 0, 0.5], ["In", "6c", 0, 0, 0.2483], ["Se", "6c", 0, 0, 0.1329], ["Se", "6c", 0, 0, 0.3694]], "relaxed_in": "r²SCAN+rVV10", "before_relaxation": {"source": "a calculated one from the Alexandria database", "space_group": "R-3m", "cell": {"a": 4.12, "c": 45.686}, "sites": [["Y", "3a", 0, 0, 0], ["In", "3b", 0, 0, 0.5], ["In", "6c", 0, 0, 0.2485], ["Se", "6c", 0, 0, 0.1328], ["Se", "6c", 0, 0, 0.3691]]}}, "notes_on_the_results": {"notes": ["With a gap as narrow as this crystal's, r²SCAN+rVV10 can put the wrong valley lowest, as it does in Ge.", "Through its 6 Se, Y shares edges with 6 Y and 6 In, and corners with 6 In. Through its 6 Se, In1 shares edges with 12 In, and corners with 6 In (In–Se–In 170°). Through its 6 Se, In2 shares edges with 3 Y and 9 In, and corners with 3 Y and 3 In (In–Se–In 170°).", "No moments survive from a start with parallel spins.", "The band gap is indirect, from Γ to a point near k = (0.33, 0.32, 0.33). The least direct gap lies at Γ. Here k is in the reciprocal axes of the conventional cell.", "In r²SCAN+rVV10, a gap as narrow as this crystal's is often half the real one, or less."]}, "run_times": {"relaxation_and_ground_state": ["The learned potential PET-MAD, first guess at the structure, which DFT may not use (8 atoms): 14 s on 4 vCPUs (AMD EPYC).", "r²SCAN+rVV10 single point, 4 runs (8 atoms): from 5 s (64 k-points, light settings) to 15 s (200 k-points) on 4 vCPUs (AMD EPYC), summing to 38 s.", "r²SCAN+rVV10 relaxation (8 atoms, 100 k-points, 6 steps): 18 s on 4 vCPUs (AMD EPYC).", "r²SCAN+rVV10 relaxation (8 atoms, 196 k-points, 5 steps): 8 s on 16 vCPUs (AMD EPYC).", "r²SCAN+rVV10 single point with band energies (8 atoms, 128 k-points, bands at 89 k-points): 7 s on 16 vCPUs (AMD EPYC).", "r²SCAN+rVV10 single point with band energies, 2 runs (8 atoms, 128 k-points): 10 s (bands at 11 k-points) and 12 s (bands at 15 k-points) on 4 vCPUs (AMD EPYC).", "Together these used 10 vCPU-minutes."]}}